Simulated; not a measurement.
{"formula": "Sr2YSbO6", "space_group": "P2_1/c", "property": "point defect", "of": {"defect": "Sb vacancy"}, "method": {"name": "r²SCAN supercell at one k-point, searched from several starting structures in PBEsol, corrected for its size, and set against HSE06's band edges", "program": "VASP 6.6.1, with our DFT code for the band edges and the permittivity, and pydefect 0.10.1 for the correction", "known_error": "This sort of defect wasn't checked systematically, but donors' levels deeper than 0.1 eV were 0.4 eV from measured ones on average, and anion vacancies' 0.6 eV, and localised holes were up to 0.8 eV too deep; formation energies were 0.5 eV off for Schottky and Frenkel pairs, nearly all in halides, and a like calculation of neutral oxygen vacancies was 0.8 eV off."}, "notes": ["Charges from +3 to −5 were calculated, in a supercell of 80 atoms whose images lie 11.6 Å apart. There, at one mean-value k-point, away from Γ, VASP relaxed 83 defect structures with PBEsol, and then, with r²SCAN, the best at each charge that the defect held. A relaxation stops, often at its first step in the second functional, once it is predicted to gain under 4 meV more in the first or 8 meV in the second, and that gain is counted. One that runs out of steps may have up to 50 meV left. The size correction (after Kumagai and Oba) uses a static permittivity of 15.4 to 17.5 by axis.", "The remaining notes are on the crystal's structure and ground state.", "The gap in r²SCAN is typically 20 to 30% too narrow, by our tests."], "caution": "Some of these results are doubtful; see the notes after them.", "structure": {"cell": {"a": 5.814, "b": 5.865, "c": 10.07, "beta": 125.03}, "sites": [["Sr", "4e", 0.2583, 0.0328, 0.7505], ["Y", "2a", 0, 0, 0], ["Sb", "2d", 0.5, 0, 0.5], ["O", "4e", 0.1893, 0.0201, 0.2651], ["O", "4e", 0.2683, 0.7008, 0.039], ["O", "4e", 0.3438, 0.228, 0.0414]], "relaxed_in": "r²SCAN", "starting_structure": "a calculated one from the Materials Project"}, "values": {"host_band_gap_eV": 5.77, "stable_charges": [3, 2, 1, -1, -4, -5], "further_charges_may_be_stable": true, "transition_levels": [{"charges": "+3/+2", "above_valence_band_eV": 0.95, "below_conduction_band_eV": 4.83}, {"charges": "+2/+1", "above_valence_band_eV": 1.74, "below_conduction_band_eV": 4.03}, {"charges": "+1/-1", "above_valence_band_eV": 1.92, "below_conduction_band_eV": 3.85}, {"charges": "-1/-4", "above_valence_band_eV": 2.49, "below_conduction_band_eV": 3.28}, {"charges": "-4/-5", "above_valence_band_eV": 2.76, "below_conduction_band_eV": 3.01, "kind": "hole localised at the defect"}], "formation_energy_with_fermi_level_at_valence_band_top_eV": {"+3": 3.34, "+2": 4.28, "+1": 6.03, "0": 7.95, "-1": 9.87, "-2": 12.66, "-3": 14.96, "-4": 17.34, "-5": 20.1}, "formation_energy_with_fermi_level_in_mid_gap_eV": 5.67, "growth_for_these_energies": {"favours_the_defect": "most", "chemical_potentials_from_elements_at_0_K_eV": {"Sb": -5.07}, "in_equilibrium_with": ["O₂ gas at 1000 K and 1 bar", "solid SrO from the Materials Project", "solid SrY₂O₄ from the Materials Project"]}, "opposite_growth": {"chemical_potentials_from_elements_at_0_K_eV": {"Sb": 0.0}, "in_equilibrium_with": ["elemental Sb"], "adds_to_formation_energy_eV": 5.07}, "unpaired_electrons": {"+3": 0, "+2": 1, "+1": 0, "-1": 0, "-4": 1, "-5": 0}, "capture_of_a_carrier": {"charge_before": -1, "captures": "electron", "zero_phonon_line_eV": 2.99, "relaxation_energy_eV": 3.11, "mean_phonon_energy_meV": 37, "huang_rhys_factor": 84.8, "classical_barrier_to_nonradiative_capture_eV": 0.0, "emission_peak_if_radiative_eV": null, "emission_width_at_300_K_eV": null}}, "ground_state": {"method": "r²SCAN", "program": "our DFT code", "energy_above_hull_meV_per_atom": 0, "magnetic_order": "none"}, "notes_on_the_results": {"notes": ["Aligned by the mean electrostatic potential, HSE06's valence-band top lies 0.80 eV below r²SCAN's, and its conduction-band bottom 0.23 eV above r²SCAN's, whose gap is 4.74 eV with the supercell's settings. These values leave out spin–orbit coupling, which hardly changes the ground state's gap. Unless it is said below, a deep level stays put while those edges move, so its depth changes by that edge's shift.", "The level (+1/−1) takes more than one electron at once, but there the charge 0 lies 0.00 eV higher, so near that a negative U isn't shown. The level (−1/−4) takes more than one electron at once (negative U), and there the charge −2 lies 0.30 eV higher and −3 lies 0.11 eV higher. At the level (−4/−5) the hole is localised on a pair of O that were 3.08 Å apart. Its energy is taken from the orbital that it empties, in the distorted cell with that orbital filled, since r²SCAN would spread it out, and moves with the valence-band top from r²SCAN to HSE06.", "At a charge of −5, its 6 nearest O (at first 1.99 Å away) move about 0.25 Å outwards. At a charge of −1, one O atom nearby moves 1.7 Å, and then has 2 O at 1.46 Å. At a charge of +1, one O atom nearby moves 1.7 Å, and then has 2 O at 1.47 Å, while one other O atom moves 0.9 Å, and 5 atoms have between them formed 3 O–O bonds of 1.46 to 1.49 Å. At a charge of +2, with one unpaired electron and 77% of the atoms' spin on two O, one O atom nearby moves 1.7 Å, and then has 2 O at 1.46 Å, while one other O atom moves 1.0 Å, and 5 atoms have between them formed 3 O–O bonds of 1.38 to 1.46 Å. At a charge of +3, one O atom nearby moves 2.5 Å, into the empty site, and then has 3 O at 1.46 Å, and 6 atoms have between them formed 4 O–O bonds of 1.45 to 1.49 Å. At a charge of −4 the defect has the localised hole. It is shared by two O, which close from 3.08 to 2.71 Å and hold 52% and 21% of its orbital.", "At a charge of −3 it or the atoms near it can rearrange, but the best such structure that was found misses being stable by 0.11 eV where it comes nearest: one Sr atom nearby moves 1.0 Å towards the site, and then has 4 O at 2.37 to 2.64 Å, while 2 other Sr atoms move 0.5 to 0.7 Å towards the site, and two O have formed a bond of 1.49 Å.", "At a charge of −1 the defect can capture an electron from the conduction-band bottom, which frees 2.99 eV. The atoms then move, by 12.5 amu^½ Å in mass-weighted distance, and give 3.11 eV to phonons, which is more than that, so it gives off no light. Of that relaxation, 0.33 eV is the correction for the cell's size, mostly for the ions' polarisation beyond it. The motion and its forces are only those within the cell. By the forces that set off that motion, the phonons' mean energy is 37 meV, and so the Huang–Rhys factor is 85. The two states' parabolas cross 0.00 eV up, which is the classical barrier to capture without light. Any error in HSE06's gap passes into these energies. This capture is at the level (−1/−2), 2.78 eV above the valence-band top and 2.99 eV below the conduction-band bottom. That isn't among the levels above, since the state at a charge of −2 misses being stable by 0.30 eV where it comes nearest. In that state, with one unpaired electron and 79% of the atoms' spin on five O, one O atom nearby moves 1.0 Å, and then has 1 O at 1.44 Å, while one other O atom moves 0.7 Å. Stiff modes rule the phonons' mean energy, so the Huang–Rhys factor is a lower bound. The electron is taken from its band's edge, though by this method it first traps itself in this crystal, by 0.75 eV, which would lower the zero-phonon line by as much. In our tests in GaN, this method's emission peaks were 0.15 to 0.9 eV too low.", "At a charge of −3 at least one starting structure didn't settle, or rearranged the whole cell, and is left out. At a charge of −3 or above, the vacancy's holes can bond the anions around it in many ways. So further starting structures brought those anions together, or moved one towards the empty site. The most promising new structures, if any, were also relaxed in r²SCAN, and count where it finds them clearly lower. A still lower one isn't ruled out. At a charge of −5 the correction for the cell's size is 4.3 eV. It takes the charge as a point, and hasn't been tested here at so high a charge, so what rests on that state is less sure than usual.", "By this method a hole also traps itself in the perfect crystal, by 0.66 eV, so no more than the rest of its depth binds it to the defect.", "O₂ is taken as no richer than at 1000 K and 1 bar, and all else is at 0 K. With the Fermi level less than 1.75 eV below the conduction-band bottom its energy is below zero, so it would form until it had pushed the Fermi level back.", "The size correction reaches 4.3 eV, so the energy at a charge of −3 and −5 is less sure. At a charge of +3 it has in effect become O on Sb's site beside a vacancy of O. No barrier to that change was calculated, so a plain vacancy may persist, with other levels. Only the nearest neighbours are listed, so longer bonds may be left out. HSE06 often makes so wide a gap too narrow, by a few tenths of an eV or, in the widest, by over 2 eV, so levels may lie further from one edge or both than is given, and one just inside the true gap may be missed. The edges' error also passes into the formation energies of charged states, and of those with a shallow or localised carrier.", "The remaining notes are on the crystal's structure and ground state.", "Learned potentials relaxed some other structures of this formula and put them higher, and DFT didn't calculate them, so one may still be lower."]}, "run_times": {"this_property": ["Our DFT code, r²SCAN single point (20 atoms, 36 k-points): 12 s on 4 vCPUs (AMD EPYC).", "Our DFT code, HSE06 single point with band energies (20 atoms, 24 k-points, bands at 4 k-points): 97 s on 16 vCPUs (AMD EPYC).", "Our DFT code, r²SCAN single point with band energies (20 atoms, 64 k-points, bands at 4 k-points): 16 s on 4 vCPUs (AMD EPYC).", "Our DFT code, r²SCAN DFPT Γ-point phonons, permittivity and Born charges with their ground state (20 atoms, 36 k-points, further k-points of its own for the field's response): 40 s on 16 vCPUs (AMD EPYC).", "pydefect, finite-size charge corrections, 103 runs: 1 to 6 s each on 4 vCPUs, summing to 4.1 min.", "Its runs, timed or not, include those on the perfect crystal, and any on an element, but not those behind its hull of competing phases."]}}